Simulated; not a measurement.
{"formula": "Y2NbFeSi2", "space_group": "P-4m2", "property": "Bader charges", "method": {"name": "r²SCAN, with Bader's analysis of the density", "program": "our DFT code", "known_error": "In our tests on over 100 crystals, our DFT code's and VASP's mean charges of an element differed by 0.01 e in the median, and by about 0.3 e at most, in perchlorates, where our DFT code's match a calculation with all the electrons."}, "notes": ["A Bader charge is not an oxidation state: in a salt it's usually smaller, and in an alloy it also counts how the atoms share the space.", "Our own script averages the atoms' charges, and gives any maximum of the density on a bond between two like atoms of a non-metal or metalloid to those atoms.", "Electrons between the atoms, as in an electride, count as an atom's unless the density has a maximum there.", "The remaining notes are on the crystal's structure and ground state.", "r²SCAN puts the magnetic metals Cr, Fe and Co too low in energy beside many of their compounds, so one that has been made can seem unstable, most of all where that element is among its competing phases.", "r²SCAN can give a metal moments that are too large, or that the real one lacks, and can choose the wrong order."], "caution": "The crystal's structure or ground state is in some doubt; see the notes after the results.", "structure": {"cell": {"a": 3.963, "c": 7.515}, "sites": [["Y", "2g", 0, 0.5, 0.3487], ["Nb", "1a", 0, 0, 0], ["Fe", "1b", 0.5, 0.5, 0], ["Si", "2g", 0, 0.5, 0.7754]], "relaxed_in": "r²SCAN", "starting_structure": "a calculated one from the Open Quantum Materials Database"}, "values": {"mean_charges_e": {"Y": 1.48, "Nb": 0.72, "Fe": -0.14, "Si": -1.76}, "mean_basin_volumes_Å3": {"Y": 17.3, "Nb": 16.3, "Fe": 15.0, "Si": 26.1}}, "ground_state": {"method": "r²SCAN", "program": "our DFT code", "energy_above_hull_meV_per_atom": 76, "magnetic_order": "ferromagnetic", "kind_of_order_is_decided_in_this_method": false}, "notes_on_the_results": {"notes": ["The remaining notes are on the crystal's structure and ground state.", "The magnetic order is undecided, since an order that lay near or below parallel spins in rougher runs has no final run on this structure."]}, "run_times": {"this_property": ["Our DFT code, r²SCAN single point with Bader charges (24 atoms, 200 k-points, spin-polarised): 2.4 min on 16 vCPUs (Intel Xeon)."]}}